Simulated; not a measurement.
{"formula": "CmClF2", "space_group": "Cmcm", "property": "relaxed structure and formation energy", "method": {"name": "r²SCAN", "program": "dft", "known_error": "On compounds of Pa to Cm in our tests, with or without rVV10, it missed over 50 measured formation enthalpies by 0.07 to 0.08 eV per atom and 147 volumes by 2.2% on average."}, "notes": ["DFT took every step of the relaxation. No distortion of lower symmetry was looked for, except any that an order of spins or orbitals brings, so the crystal may be unstable against one.", "The values with spin–orbit coupling rest on a further run, with no atom moved and the spins started along c. All the others leave it out. With Pa to Cm we haven't tested the coupling's effect on the formation energy against measurement, and it can differ much between functionals and between programs.", "The hull is built from a list of measured and predicted phases of these elements, in the same method. Most of those were relaxed by a learned potential and then loosely by DFT, which in a few left the potential's cell as it was.", "In our tests the cohesive energies of Th to Cm missed by up to 1 eV per atom.", "The density takes Cm's mass number as 247.", "Our list of phases has no other structure of this formula, so none was compared.", "Nearly all the compounds of Cm from which the hull is built are copies of like elements' compounds, so a missing competing phase is likelier than usual.", "Curium has no stable isotope, so this crystal is radioactive.", "The gap of a halide in r²SCAN is typically 25 to 35% too narrow, by our tests.", "With spin–orbit coupling a gap in r²SCAN is usually too narrow, so it needn't be nearer the real one than the gap without.", "r²SCAN can choose the wrong magnetic order, or give one to a crystal that really has none."], "caution": "Some of these results are doubtful; see the notes after them.", "structure": {"cell": {"a": 3.893, "b": 10, "c": 7.082}, "sites": [["Cm", "4c", 0, 0.237, 0.25], ["Cl", "4c", 0, 0.9525, 0.25], ["F", "8f", 0, 0.3213, 0.566]], "relaxed_in": "r²SCAN", "before_relaxation": {"source": "a guess, made by putting other elements into another crystal's structure, with its cell estimated from like compounds, by learned potentials and a fit to DFT's volumes", "space_group": "Cmcm", "cell": {"a": 3.928, "b": 10.13, "c": 7.086}, "sites": [["Cm", "4c", 0, 0.2382, 0.25], ["Cl", "4c", 0, 0.9537, 0.25], ["F", "8f", 0, 0.3188, 0.5673]]}}, "values": {"formation_energy_eV_per_atom": -3.702, "energy_above_hull_meV_per_atom": 0, "cohesive_energy_eV_per_atom": 5.41, "band_gap_eV": 4.32, "gap_is_direct": false, "least_direct_gap_eV": 4.59, "density_g_per_cm3": 7.72, "volume_Å3_per_atom": 17.23, "magnetic_order": "ferromagnetic", "kind_of_order_is_decided_in_this_method": false, "net_moment_μB_per_formula_unit": 7.0, "formation_energy_with_spin_orbit_eV_per_atom": -3.675, "band_gap_with_spin_orbit_eV": 3.59, "dimensions_of_bonding": 3, "is_polar": false, "nearest_neighbours_Å": {"Cm–F": 2.39, "Cm–Cl": 2.85}, "neighbours": {"Cm": "6 F (2 at 2.39 and 4 at 2.41 Å) and 3 Cl (1 at 2.85 and 2 at 2.90 Å)", "Cl": "3 Cm (1 at 2.85 and 2 at 2.90 Å)", "F": "3 Cm (1 at 2.39 and 2 at 2.41 Å)"}, "shortest_distances_of_other_pairs_Å": {"Cm–Cm": 3.89}, "lowest_mixture_of_other_formulas": [{"formula": "CmF3", "space_group": "Pnma", "share_of_atoms": 0.667, "formation_energy_eV_per_atom": -4.27, "structure_is_by_analogy": true}, {"formula": "CmCl3", "space_group": "P6_3/m", "share_of_atoms": 0.333, "formation_energy_eV_per_atom": -2.553}], "energy_above_that_mixture_meV_per_atom": -4}, "notes_on_the_results": {"notes": ["The lowest orders that were compared lie within 1 meV per magnetic atom of each other, so in this method the crystal would order only below about 10 K, if at all, unless other pairs of spins couple more strongly.", "Through its 3 Cl and 6 F, Cm shares faces with 2 Cm, edges with 4 Cm, and corners with 4 Cm.", "The formation energy is relative to antiferromagnetic distorted double hcp Cm, Cl₂ molecules and F₂ molecules.", "The relaxed crystal is itself among the listed phases, one built by analogy with a form of NdClF₂.", "The magnetic order is undecided, since the lowest states are too close to rank with confidence.", "The gap depends on the order: in r²SCAN and on the same k-points, another state, with opposed spins and no net moment, has a gap that is 0.14 eV wider.", "The band gap runs from the top of the valence bands at the zone-boundary point k = (0, 1, 0) in the majority spin to the bottom of the conduction bands at Γ in the other. The least direct gap within one spin lies at Γ. Here k is in the reciprocal axes of the conventional cell."]}, "run_times": {"relaxation_and_ground_state": ["r²SCAN single point, 13 runs (spin-polarised): from 25 s (16 atoms, 40 k-points, light settings) to 99 s (8 atoms, 288 k-points) on 4 vCPUs (Intel Xeon), summing to 8.3 min.", "r²SCAN single point, 4 runs (spin-polarised): from 8 s (32 atoms, 24 k-points, light settings) to 29 s (16 atoms, 144 k-points) on 16 vCPUs, summing to 69 s.", "r²SCAN relaxation (8 atoms, 72 k-points, spin-polarised, 6 steps): 83 s on 4 vCPUs (Intel Xeon).", "r²SCAN single point with band energies (8 atoms, 288 k-points, bands at 100 k-points, spin-polarised): 27 s on 16 vCPUs (Intel Xeon).", "r²SCAN single point with band energies, 2 runs (8 atoms, spin-polarised): 33 s (48 k-points, bands at 17 k-points) and 96 s (288 k-points, bands at 8 k-points) on 4 vCPUs (Intel Xeon).", "r²SCAN+SOC single point with band energies (8 atoms, 48 k-points, bands at 17 k-points): 2.3 min on 4 vCPUs (Intel Xeon).", "r²SCAN+SOC single point with band energies (8 atoms, 48 k-points, with a search for the band edges over many further k-points): 2.9 min on 16 vCPUs (Intel Xeon).", "Together these used 2.1 vCPU-hours."]}}